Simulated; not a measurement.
{"formula": "K2Pu2I2Cl5", "space_group": "I4/mmm", "property": "band gap", "method": {"name": "HSE06, without phonons or spin–orbit coupling", "program": "dft", "known_error": "In our tests HSE06 left no gap in two magnets that are measured to have one of about 1 eV or more."}, "notes": ["The calculation keeps the crystal's symmetry, so it could miss a gap that needs orbitals or charges to order, or atoms to pair.", "The remaining notes are on the crystal's structure and ground state.", "A partly filled 5f shell has several states in r²SCAN, and a calculation can end in one that is up to 0.1 eV per atom above the lowest, with another gap and another ranking of the magnetic orders. In our tests, r²SCAN's volumes for metals with moments on plutonium ran from 6% too small to 10% too large. In our tests, r²SCAN put plutonium's dihalides, Pu₂Cl₅ and Pu₂Br₅ 50 to 150 meV per atom below mixtures of the metal and the trihalide. That is doubtful, since a study of the phase diagram of Pu and PuCl₃ found no lower chloride (Los Alamos report LADC-5728).", "The ground state's moments on plutonium are the spins alone, without the orbital moments that spin–orbit coupling brings. The real moments on plutonium, and their order, may be quite different, and in many such metals they vanish.", "DFT can miss strong correlation in the 5f bands of plutonium, so the real states at the Fermi level may be quite different.", "Without a U, r²SCAN+rVV10 can turn an insulating oxide or halide with moments into a metal.", "r²SCAN+rVV10 can give a metal moments that are too large, or that the real one lacks, and can choose the wrong order."], "caution": "The crystal's structure or ground state is in some doubt; see the notes after the results.", "values": {"band_gap_eV": 0.0}, "structure": {"cell": {"a": 5.47, "c": 29.075}, "sites": [["K", "4e", 0, 0, 0.3235], ["Pu", "4e", 0, 0, 0.0942], ["I", "4e", 0, 0, 0.2036], ["Cl", "2a", 0, 0, 0], ["Cl", "8g", 0, 0.5, 0.1059]], "relaxed_in": "r²SCAN+rVV10", "starting_structure": "a calculated one from the Alexandria database"}, "ground_state": {"method": "r²SCAN+rVV10", "program": "dft", "energy_above_hull_meV_per_atom": 103, "band_gap_eV": 0.0, "band_gap_with_spin_orbit_eV": 0.0, "magnetic_order": "antiferromagnetic", "kind_of_order_is_decided_in_this_method": false}, "notes_on_the_results": {"notes": ["The remaining notes are on the crystal's structure and ground state.", "The magnetic order is undecided, since the lowest states are too close to rank with confidence.", "A distortion to a lower symmetry shifts atoms by up to 0.01 Å, which is averaged out in the structure that is given."]}, "run_times": {"this_property": ["HSE06 single point with band energies (11 atoms, 35 k-points, bands at 6 k-points, spin-polarised): 32 min on 16 vCPUs (Intel Xeon).", "HSE06 single point with band energies (11 atoms, 35 k-points, bands at 6 k-points, spin-polarised): 40 min on 32 vCPUs (Intel Xeon).", "PBEsol+U single point, with its SCF unconverged (11 atoms, 9 k-points, spin-polarised): 92 s on 4 vCPUs (Intel Xeon).", "PBEsol+U single point, 3 runs (11 atoms, 9 k-points, spin-polarised): 34 s to 5.2 min each on 4 vCPUs (Intel Xeon), summing to 7.3 min.", "PBEsol+U search for the lowest filling of the orbitals (11 atoms, 9 k-points, spin-polarised, light settings): 11 min on 4 vCPUs (Intel Xeon).", "Together these used 31 vCPU-hours."]}}